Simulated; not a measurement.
{"formula": "Zr2TiSe6", "space_group": "C2/m", "property": "Seebeck coefficient against doping and temperature", "of": {"carriers": "holes"}, "method": {"name": "Boltzmann equation at a constant relaxation time, on HSE06's bands with spin–orbit coupling, as our own script fitted them to its levels and r²SCAN's", "program": "The DFT code and BoltzTraP2 26.3.1", "known_error": "In our tests on five undoped semimetals at 300 K, it had the wrong sign in two, and missed the measured coefficients by 8 to 79 μV/K, while it gave another, Fe₂VAl, a false gap of about 1 eV. In later tests with the DFT code on ScAs and WSi₂, whose bands overlap by over 1 eV, it had the right signs, and missed their small coefficients by up to 7 μV/K. In our tests on 16 doped crystals with gaps under 1 eV in r²SCAN, it missed 66 measured coefficients by 20 μV/K in the median, and nine in ten by under 70."}, "notes": ["BoltzTraP2 interpolated the bands from 541 k-points that symmetry leaves distinct, and misses further points near the edges by about 2 meV.", "The undoped values hang on the gap, and the coefficient above all on the assumption that electrons and holes have the same relaxation time. At 300 K they hold only for a perfect crystal, since a real one's defects can outnumber so few carriers.", "Each mass is that of one parabolic band with as many holes and the same conductivity or Seebeck coefficient. Those are of the holes alone, and count the undoped crystal's own among them.", "The values without an axis are for grains of all orientations side by side. In so low a symmetry the axes are the conductivity's principal ones, which are found anew at each doping and temperature.", "While one sign of carrier conducts, the coefficient depends on how the relaxation time changes with energy, and not on its length. The second set of values has scattering in proportion to the density of states, which in doped crystals missed measurements by more, nearly always falling short, and sometimes had the wrong sign.", "Doping only moves the Fermi level in the static crystal's bands, which is crude at 10²¹ per cm³. Phonon drag and polarons are left out, and whether the crystal can be so doped or so heated isn't calculated."], "caution": "The crystal's structure or ground state is in some doubt; see the notes after the results.", "structure": {"cell": {"a": 13.891, "b": 3.715, "c": 8.901, "beta": 106.15}, "sites": [["Zr", "4i", 0.3341, 0, 0.6718], ["Ti", "2a", 0, 0, 0], ["Se", "4i", 0.0231, 0, 0.2966], ["Se", "4i", 0.3091, 0, 0.3594], ["Se", "4i", 0.3673, 0, 0.9812]], "relaxed_in": "r²SCAN+rVV10", "starting_structure": "a calculated one from the Alexandria database"}, "values": {"net_doping_per_cm3": [1e+18, 1e+19, 1e+20, 1e+21], "seebeck_coefficient_microvolt_per_K": {"300 K": [393, 214, 95, 27], "600 K": [321, 330, 168, 55], "900 K": [107, 237, 218, 81]}, "seebeck_coefficient_with_scattering_by_density_of_states_microvolt_per_K": {"300 K": [300, 124, 35, 12], "600 K": [365, 230, 87, 24], "900 K": [254, 251, 135, 38]}, "seebeck_coefficient_by_axis_microvolt_per_K": {"best conducting": {"300 K": [383, 204, 88, 28], "600 K": [326, 318, 160, 56], "900 K": [35, 191, 211, 81]}, "second": {"300 K": [388, 208, 90, 28], "600 K": [286, 320, 162, 56], "900 K": [122, 240, 211, 84]}, "third": {"300 K": [483, 291, 126, 25], "600 K": [419, 387, 201, 50], "900 K": [281, 341, 244, 75]}}, "conductivity_over_relaxation_time_1e18_per_ohm_m_s": {"300 K": [0.099, 0.93, 7.4, 51], "600 K": [0.13, 0.78, 6.9, 50], "900 K": [0.85, 1.1, 6.4, 49]}, "conductivity_over_relaxation_time_by_axis_1e18_per_ohm_m_s": {"best conducting": {"300 K": [0.14, 1.3, 9.4, 59], "600 K": [0.17, 1.0, 8.5, 58], "900 K": [1.1, 1.4, 7.8, 57]}, "second": {"300 K": [0.13, 1.2, 9.0, 57], "600 K": [0.17, 0.97, 8.2, 57], "900 K": [1.0, 1.4, 7.5, 56]}, "third": {"300 K": [0.023, 0.26, 3.7, 37], "600 K": [0.055, 0.34, 3.8, 36], "900 K": [0.38, 0.57, 3.8, 34]}}, "undoped_seebeck_coefficient_microvolt_per_K": {"300 K": 260, "600 K": 122, "900 K": 86}, "undoped_seebeck_coefficient_with_scattering_by_density_of_states_microvolt_per_K": {"300 K": 720, "600 K": 364, "900 K": 252}, "undoped_seebeck_coefficient_by_axis_microvolt_per_K": {"best conducting": {"300 K": 291, "600 K": 64, "900 K": 11}, "second": {"300 K": 277, "600 K": 143, "900 K": 102}, "third": {"300 K": 34, "600 K": 254, "900 K": 268}}, "undoped_conductivity_over_relaxation_time_1e18_per_ohm_m_s": {"300 K": 0.00035, "600 K": 0.097, "900 K": 0.83}, "undoped_conductivity_over_relaxation_time_by_axis_1e18_per_ohm_m_s": {"best conducting": {"300 K": 0.0005, "600 K": 0.13, "900 K": 1.1}, "second": {"300 K": 0.00046, "600 K": 0.12, "900 K": 1.0}, "third": {"300 K": 0.0001, "600 K": 0.038, "900 K": 0.37}}, "undoped_carriers_of_each_sign_per_cm3": {"300 K": 2400000000000000.0, "600 K": 8.1e+17, "900 K": 8e+18}, "fermi_level_below_the_valence_band_top_eV": {"300 K": [-0.05, 0.02, 0.13, 0.4], "600 K": [-0.15, -0.05, 0.1, 0.4], "900 K": [-0.16, -0.12, 0.06, 0.38]}, "conductivity_mass_in_electron_masses": {"300 K": [0.28, 0.3, 0.38, 0.55], "600 K": [0.36, 0.37, 0.41, 0.56], "900 K": [0.42, 0.42, 0.45, 0.58]}, "seebeck_mass_in_electron_masses": {"300 K": [0.46, 0.5, 0.73, 0.91], "600 K": [0.65, 0.67, 0.78, 0.93], "900 K": [0.77, 0.77, 0.82, 0.94]}, "highest_power_factor_over_relaxation_time_1e10_W_per_m_K2_s": {"300 K": 7.0, "600 K": 21, "900 K": 37}, "doping_at_that_power_factor_per_cm3": {"300 K": 2e+20, "600 K": 2e+20, "900 K": 4e+20}, "seebeck_coefficient_at_that_power_factor_microvolt_per_K": {"300 K": 73, "600 K": 122, "900 K": 136}, "with_a_coefficient_of_at_least_100_microvolt_per_K": {"highest_power_factor_over_relaxation_time_1e10_W_per_m_K2_s": {"300 K": 6.5}, "doping_at_that_power_factor_per_cm3": {"300 K": 9e+19}, "seebeck_coefficient_at_that_power_factor_microvolt_per_K": {"300 K": 101}}, "gap_of_these_bands_eV": 0.47}, "ground_state": {"method": "r²SCAN+rVV10", "program": "dft", "energy_above_hull_meV_per_atom": 16, "magnetic_order": "none"}, "notes_on_the_results": {"notes": ["The bands are r²SCAN's, corrected by a fit to HSE06's own levels at 39 k-points. Near the edges the fit misses a point that is left out of it by about 8 meV, on average.", "The bands have a gap of 0.47 eV, against a gap of 0.10 eV in r²SCAN with spin–orbit coupling.", "Within 0.3 eV of their top, the valence bands have maxima at Γ (one valley) and at Γ (one valley, 0.05 eV lower).", "The undoped crystal's own electrons and holes change the coefficient by 10 μV/K or more up to 10¹⁸ per cm³ at 600 K and up to 10¹⁹ at 900 K, and the second set's often at heavier doping and lower temperature too. Those values hang on the gap, and on giving electrons and holes the same relaxation time.", "The highest power factor is sought among the dopings of 10¹⁷ to 10²¹ per cm³ that give the coefficient the carriers' own sign, and leave the Fermi level within 0.5 eV of the gap. At 300 K its coefficient is under 100 μV/K in size, so the carriers' own conduction of heat would leave a poor thermoelectric.", "The remaining notes are on the crystal's structure and ground state.", "In r²SCAN+rVV10, a gap as narrow as this crystal's is often half the real one, or less."]}, "run_times": {"this_property": ["r²SCAN single point, 2 runs (9 atoms): 23 s (48 k-points) and 50 s (200 k-points) on 4 vCPUs (AMD EPYC).", "r²SCAN single point with band energies (9 atoms, 120 k-points, bands at 139 k-points): 12 s on 16 vCPUs (AMD EPYC).", "r²SCAN single point with band energies (9 atoms, 120 k-points, bands at 20 k-points): 13 s on 4 vCPUs (AMD EPYC).", "r²SCAN+SOC single point with band energies, 10 runs (9 atoms, 96 k-points): from 8 s (bands at 12 k-points) to 55 s (bands at 58 k-points) on 16 vCPUs, summing to 3.9 min.", "Gaussian-process model of a hybrid's correction to the bands, 3 runs: 2 s each on 4 vCPUs (AMD EPYC), summing to 6 s.", "HSE06+SOC single point with band energies, 2 runs (9 atoms, 25 k-points, light settings): 94 s (bands at 18 k-points) and 2.1 min (bands at 12 k-points) on 16 vCPUs.", "BoltzTraP2, band interpolation and Boltzmann transport (9 atoms, 9 bands, 541 irreducible k-points): 7 s on 4 vCPUs (AMD EPYC).", "BoltzTraP2, band interpolation and search for valleys (9 atoms, 9 bands, 541 irreducible k-points): 4 s on 4 vCPUs (AMD EPYC).", "Together these used 2.2 vCPU-hours."]}}